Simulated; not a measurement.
{"formula": "Pr(HF)(BF4)2F", "space_group": "P2_1/m", "property": "surface energy and band edges", "of": {"face": "(0 0 1)", "termination": "2 F (out of HF3), with B at 0.73 Å, F at 0.92 Å, F at 1.96 Å, HF (out of HF3) at 2.25 Å and F at 3.09 Å beneath it as cut"}, "method": {"name": "r²SCAN on a slab, with HSE06 for the band edges that are marked so", "program": "our DFT code", "known_error": "In our tests on ten faces, ionisation energies were on average 0.4 eV off in HSE06 and 0.8 in r²SCAN, and up to 1.1 and 1.7 too low (MgO), and seven faces' affinities 0.3 and 0.4 eV off on average, and up to 0.9 and 1.2; the surface energy is untested."}, "notes": ["The band edges are the crystal's own, and leave out the face's states in the gap.", "The cut isn't flat, but goes round some atoms.", "The cut breaks 9.4 Pr–F (2.49 Å) bonds per nm², for the two new faces together.", "The band edges leave out the 4f levels of Pr, which may really lie in the gap and set the ionisation energy or the affinity.", "The slab is bare and stoichiometric. A learned potential (PET-OMat) chose its cut and starting positions, from which r²SCAN relaxed it, with its middle held. A reconstruction may have been missed.", "The remaining notes are on the crystal's structure and ground state.", "Pr is calculated as trivalent, with its 4f electrons held in the core, so their moment and levels are left out. Its PAW file is pslibrary's, regenerated with an added f projector that was set by agreement with VASP.", "Pr's filled 4f level can really lie above the anions' bands, and narrow the gap greatly.", "The gap in r²SCAN is usually too narrow, unless a real 4f level lies inside it."], "caution": "Some of these results are doubtful; see the notes after them.", "structure": {"cell": {"a": 7.192, "b": 5.928, "c": 8.756, "beta": 112.88}, "sites": [["Pr", "2e", 0.2357, 0.25, 0.1582], ["B", "2e", 0.4219, 0.25, 0.8107], ["B", "2e", 0.739, 0.25, 0.5493], ["H", "2e", 0.9453, 0.25, 0.3636], ["F", "2a", 0, 0, 0], ["F", "2e", 0.2809, 0.25, 0.8868], ["F", "2e", 0.33, 0.25, 0.6428], ["F", "2e", 0.5757, 0.25, 0.3959], ["F", "2e", 0.9192, 0.25, 0.525], ["F", "2e", 0.9522, 0.25, 0.2561], ["F", "4f", 0.2695, 0.5575, 0.3605], ["F", "4f", 0.4527, 0.5573, 0.1322]], "relaxed_in": "r²SCAN", "starting_structure": "a calculated one from the Materials Project", "slab": {"atoms": 84, "thickness_A": 24.2, "surface_cell": {"a": 5.93, "b": 7.19, "gamma": 90.0}}}, "values": {"surface_energy_J_per_m2": 0.5, "ionisation_energy_eV": 12.24, "electron_affinity_eV": 3.72, "ionisation_energy_hse06_eV": 13.39, "electron_affinity_hse06_eV": 3.41, "gap_at_face_eV": 6.55, "filled_surface_states_above_valence_top_eV": 1.84, "empty_surface_states_below_conduction_bottom_eV": 0.13, "tensile_surface_stress_averaged_over_directions_N_per_m": -0.3, "outer_atoms_move_out_from_slab_middle_A": {"F": -0.33}}, "ground_state": {"method": "r²SCAN", "program": "our DFT code", "energy_above_hull_meV_per_atom": 0, "magnetic_order_without_4f_moments": "none"}, "notes_on_the_results": {"notes": ["Relaxing moves F atoms by up to 1.4 Å, so the values are of a face that has rearranged, and may no longer end as it was cut.", "The gap is wider than any in our tests, so the band edges may be off by more than in those.", "Another cut of this face gives 0.59 J/m²."]}, "run_times": {"this_property": ["The learned potential PET-OMat, first guess at the structure, which DFT may not use (28 atoms): 9 s on 4 vCPUs (AMD EPYC).", "The learned potential PET-OMat, screening and relaxations of candidate slabs, 3 runs (at most 128 atoms): from 8.8 min (1 face) to 21 min (12 faces) on 16 vCPUs (AMD EPYC), summing to 38 min.", "Our DFT code, r²SCAN relaxation in a fixed cell, 8 runs (cell with vacuum): from 26 s (56 atoms, 9 k-points, 10 steps) to 2.2 min (84 atoms, 9 k-points, 7 steps) on 16 vCPUs, summing to 6.5 min.", "Our DFT code, r²SCAN single point, 12 runs (cell with vacuum): from 13 s (56 atoms, 6 k-points) to 68 s (56 atoms, 12 k-points) on 16 vCPUs, summing to 6.1 min.", "Our DFT code, r²SCAN single point, 3 runs (28 atoms): from 24 s (36 k-points) to 33 s (48 k-points) on 4 vCPUs (Intel Xeon), summing to 87 s.", "Our DFT code, r²SCAN single point with band energies, 4 runs (84 atoms, 12 k-points, bands at 22 k-points, cell with vacuum): 38 to 96 s each on 16 vCPUs, summing to 4.7 min.", "Our DFT code, r²SCAN single point with band energies (28 atoms, 24 k-points, bands at 1 k-point): 20 s on 4 vCPUs (Intel Xeon).", "Our DFT code, HSE06 single point with band energies (28 atoms, 24 k-points, bands at 1 k-point): 93 s on 16 vCPUs (Intel Xeon).", "Our DFT code, HSE06 single point, 4 runs (56 atoms, 6 k-points, cell with vacuum): 12 to 20 min each on 16 vCPUs (Intel Xeon), summing to 65 min.", "Together these used 33 vCPU-hours.", "These runs were for 4 cuts of its faces together."]}}